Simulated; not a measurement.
{"formula": "CsCdBr3", "space_group": "P6_3/mmc", "property": "point defect", "of": {"defect": "Pr on Cd's site"}, "method": {"name": "DD-RSH-CAM supercell at one k-point, with the atoms held where r²SCAN+rVV10 left them after a search in PBEsol, and corrected for its size, with the 4f electrons of Pr held in the core, as many as Pr³⁺ has", "program": "VASP 6.6.1, with our DFT code for the band gap and the permittivities, and pydefect 0.10.1 for the correction", "known_error": "This sort of defect wasn't checked systematically, but donors' levels deeper than 0.1 eV were 0.4 eV from measured ones on average, and anion vacancies' 0.2 eV; any level at which the 4f shell of Pr gains or loses an electron is missing, and so is any charge that needs one."}, "notes": ["Charges from +1 to −1 were calculated, in a supercell of 50 atoms whose images lie 10.1 Å apart. There, at one mean-value k-point, away from Γ, VASP relaxed eleven defect structures with PBEsol, and then, with r²SCAN+rVV10, the best at each charge that the defect held. A relaxation stops, often at its first step in the second functional, once it is predicted to gain under 4 meV more in the first or 8 meV in the second, and that gain is counted. One that runs out of steps may have up to 50 meV left. The size correction (after Kumagai and Oba) uses a static permittivity of 6.8 to 10.9 by axis.", "The 4f electrons of Pr are held in the core, so any band edge, level or trapping that they would bring is left out.", "This Pr has its usual valence at a charge of +1, so at −1 the last electrons may be trapped on the host's atoms beside it. Only the nearest neighbours are listed, so longer bonds may be left out.", "The remaining notes are on the crystal's structure and ground state.", "The gap of a halide in r²SCAN+rVV10 is typically 25 to 35% too narrow, by our tests."], "values": {"host_band_gap_eV": 5.73, "stable_charges": [1, -1], "further_charges_may_be_stable": true, "transition_levels": [{"charges": "+1/-1", "above_valence_band_eV": 4.36, "below_conduction_band_eV": 1.37}]}, "structure": {"cell": {"a": 7.637, "c": 6.656}, "sites": [["Cs", "2c", "1/3", "2/3", 0.25], ["Cd", "2a", 0, 0, 0], ["Br", "6h", 0.8321, 0.6642, 0.25]], "relaxed_in": "r²SCAN+rVV10", "starting_structure": "a measured one from the Crystallography Open Database"}, "ground_state": {"method": "r²SCAN+rVV10", "program": "our DFT code", "energy_above_hull_meV_per_atom": 0, "magnetic_order": "none"}, "notes_on_the_results": {"notes": ["VASP then ran DD-RSH-CAM on three of the defect's structures and on the perfect cell, with the atoms held. Those are the states that were stable in r²SCAN or might become so, and the hybrid hasn't tested any other charge. The valence-band top is the perfect cell's highest level, moved by r²SCAN's step from its k-point to the true top, and the gap of 5.7 eV is DD-RSH-CAM's by our DFT code. DD-RSH-CAM's share of exact exchange falls from 100% at short range to 30% at long range, which is the inverse of the crystal's electronic permittivity, and is half way between at 0.4 Å.", "As the Fermi level rises through the gap, the defect's charge goes from +1 to −1. (+1/−1) lies 4.36 eV above the valence-band top and 1.37 eV below the conduction-band bottom. It takes more than one electron at once, but there the charge 0 lies 0.01 eV higher, so near that a negative U isn't shown.", "Counting from the valence-band top, the study from r²SCAN+rVV10's energies, in HSE06's gap of 4.1 eV, has (+1/0) at 3.26 eV; (0/−1) at 3.26 eV. That puts (+1/0) 0.86 eV and (0/−1) 0.86 eV below HSE06's conduction-band bottom.", "At a charge of +1, it has 6 Br at 2.88 Å and 2 Cd at 3.46 Å, where Cd had 6 Br at 2.78 Å and 2 Cd at 3.33 Å. At a charge of −1, it has 6 Br at 2.86 to 3.09 Å and 1 Cd at 3.05 Å, where Cd had 6 Br at 2.78 Å and 2 Cd at 3.33 Å (of which 1 Cd is now 3.65 Å away), and 3 Br atoms have moved 0.7 Å off their sites.", "The remaining notes are on the crystal's structure and ground state.", "The crystal's relaxation began in space group P6_3mc with 10 atoms in the primitive cell, and ended within 0.03 Å of the higher symmetry of space group P6_3/mmc."]}, "run_times": {"this_property": ["Our DFT code, r²SCAN DFPT permittivity and Born charges with their ground state (10 atoms, 36 k-points, further k-points of its own for the field's response): 31 s on 4 vCPUs (AMD EPYC).", "Our DFT code, RPA@r²SCAN dielectric matrix at one q-point with its ground state (10 atoms, 2 k-points, 1,402 empty bands, 150 eV screening cutoff): 37 s on 16 vCPUs (AMD EPYC).", "Our DFT code, DD-RSH-CAM single point (10 atoms, 3×3×3 k-mesh): 25 s on 16 vCPUs (AMD EPYC).", "Our DFT code, DD-RSH-CAM's screened stand-in single point with band energies (10 atoms, 3×3×3 k-mesh, bands at 1 k-point): 77 s on 16 vCPUs (Intel Xeon).", "Our DFT code, r²SCAN single point, 2 runs (10 atoms): 8 s (36 k-points) and 14 s (150 k-points) on 4 vCPUs (AMD EPYC).", "Our DFT code, r²SCAN single point with band energies, 2 runs (10 atoms, 36 k-points): 10 s (bands at 8 k-points) and 17 s (bands at 40 k-points) on 4 vCPUs (AMD EPYC).", "Our DFT code, HSE06 single point with band energies (10 atoms, 3×3×3 k-mesh, bands at 1 k-point): 64 s on 16 vCPUs (Intel Xeon).", "Our DFT code, r²SCAN single point with band energies (10 atoms, 80 k-points, bands at 4 k-points): 14 s on 4 vCPUs (Intel Xeon 6975P-C).", "Our DFT code, r²SCAN DFPT Γ-point phonons, permittivity and Born charges with their ground state (10 atoms, 36 k-points, further k-points of its own for the field's response): 2.8 min on 4 vCPUs (Intel Xeon Platinum 8175M).", "pydefect, finite-size charge corrections, 12 runs: 2 to 3 s each on 4 vCPUs (AMD EPYC), summing to 29 s.", "Its runs, timed or not, include those on the perfect crystal, and the semilocal search for the defect's structures."]}}